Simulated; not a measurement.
{"formula": "BaTiRuP2", "space_group": "I-4m2", "property": "orbital make-up of the electronic states", "method": {"name": "r²SCAN, with Löwdin's projections of the states", "program": "our DFT code", "known_error": "In our tests on 61 crystals, our DFT code and VASP agreed within 0.05 eV on a centre and 1 point on a share nine times in ten, but another choice of orbitals often changes a share by 10 to 60% of itself, and typically moves a centre by 0.1 eV, or by 0.3 for an early metal's d and 0.7 for a metal's p."}, "notes": ["Our DFT code projects the states on free atoms' orbitals, made orthogonal by Löwdin's method, and our own script averages over energy, so counts and shares are approximate.", "A shell's centre is the mean energy of the middle 80% of its filled states, over all its element's atoms, and its marks are the means around their 10% and 90% points. Its count includes its share of the bonds, so a formally empty shell has one too.", "Energies are from the Fermi level, and states are counted down to −12 eV, or −17 for Ba 5p, Ti 3d and P 3p. A shell may have gaps between its marks, so its centre is a mean and needn't be a level. Weight in a distant band can pull a mark far out, and the centre too.", "Densities of states are of both spins, and are converged to about 5%, except beside narrow peaks and in dips. Those at the Fermi level are averaged over about 0.1 eV, so beside a steep edge they take in its tail.", "The rest of the states lies in shells that aren't named, such as most elements' outer s, or in no orbital, as between the atoms. Most metals' empty p shells aren't projected on, so their neighbours' counts and shares take in part of that weight.", "The empty d shell of Ba is projected on for the shares, and not for the counts.", "The d shell of Ba is wide enough to take in part of the neighbours' states, so its weight at the Fermi level can be too high.", "These states are calculated without spin–orbit coupling, which would split Ba 5p."], "structure": {"cell": {"a": 3.908, "c": 13.46}, "sites": [["Ba", "2a", 0, 0, 0], ["Ti", "2c", 0, 0.5, 0.25], ["Ru", "2d", 0, 0.5, 0.75], ["P", "4e", 0, 0, 0.3572]], "relaxed_in": "r²SCAN", "starting_structure": "a calculated one from the Alexandria database"}, "values": {"filled_shells": {"Ba 5p": {"electrons_per_atom": 6.0, "centre_eV": -13.82, "lower_mark_eV": -14.3, "upper_mark_eV": -12.9}, "Ti 3d": {"electrons_per_atom": 2.9, "centre_eV": -2.27, "lower_mark_eV": -6.1, "upper_mark_eV": -0.3}, "Ru 4d": {"electrons_per_atom": 7.4, "centre_eV": -2.67, "lower_mark_eV": -5.0, "upper_mark_eV": -0.6}, "P 3p": {"electrons_per_atom": 4.0, "centre_eV": -3.5, "lower_mark_eV": -4.9, "upper_mark_eV": -1.3}}, "states_at_the_fermi_level_per_eV_per_atom": 0.51, "mean_states_per_eV_per_atom_in_ranges_from_the_fermi_level": {"−1.5 to 0 eV": 0.61, "−0.3 to 0 eV": 0.59, "0 to 0.3 eV": 0.42, "0 to 1.5 eV": 0.71}, "shares_at_the_fermi_level_percent": {"Ru 4d": 41, "Ti 3d": 32, "P 3p": 16, "Ba 5d": 5, "the rest": 6}, "states_at_the_fermi_level_per_eV_per_atom_of_its_element": {"Ba 5d": 0.13, "Ti 3d": 0.82, "Ru 4d": 1.05, "P 3p": 0.2}}, "ground_state": {"method": "r²SCAN", "program": "our DFT code", "energy_above_hull_meV_per_atom": 71, "magnetic_order": "none"}, "notes_on_the_results": {"notes": ["Within 1.5 eV of the Fermi level the density of states, per eV and atom and averaged over about 0.1 eV, is highest (1.54) at +1.05 eV. Within 1.5 eV of the Fermi level it is lowest (0.36) at +0.40 eV."]}, "run_times": {"this_property": ["Our DFT code, r²SCAN single point with density of states, 2 runs (5 atoms, 10×10×10 k-mesh, 18×18×18 k-mesh for the density of states): 18 to 20 s each on 16 vCPUs (AMD EPYC).", "Of these, the runs added for the analysis of the shells (methods run: r²SCAN) used 4.8 vCPU-minutes.", "Of these, the runs added for the analysis of the Fermi level (methods run: r²SCAN) used 5.3 vCPU-minutes.", "A calculation may also rest on runs that weren't added for it."]}}